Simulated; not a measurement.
{"material": "amorphous SiO₂/largely crystalline HfO₂ with an oxide layer of 75% Ta and 25% Ca", "family": "dipole layers between amorphous silica and largely crystalline hafnia", "design": {"dopant": "Ca", "codopant": "Ta", "share": 75}, "added_cations_1e14_per_cm2": {"Ca": 1.81, "Ta": 5.44}, "method": "Learned potentials made this structure. NEP89 quenched the two films, and PET-MAD relaxed them, and then, with every mass set to 25 u, melted the middle of the stack at 5000 K, held it at 3200 K for 4.5 ps, cooled it to 1400 K in 9 ps and then to 100 K, and relaxed it. r²SCAN at 500 eV (PAW, Γ point, dipole correction) then relaxed it for up to 12 steps, towards 0.12 eV/Å. Atoms tagged 0 stayed where the potentials put them, and those tagged 2 moved as one body. The undoped stacks' and crystalline oxides' values were calculated beforehand in the DFT code, with the same PAW files. A threshold shift is the vacuum step of a blank, which is the same stack with a layer of HfO₂, less this stack's.", "check_against_measurements": "This method missed its check: for six elements, differences between mean shifts were 0.32 V off, where 0.25 was allowed and predicting no change gives 0.44. That supports a large change's direction, and not its size. The other quantities are unchecked. No measured shift was compared for Ca.", "limits": "There is no silicon channel, gate metal or fixed charge, and the layer was put at the interface by hand. The potentials have no explicit long-range electrostatics. PET-MAD's energies favour large dipoles more than r²SCAN's do, so it probably exaggerates differences between layers. The slab's free faces can set its gap. The melt's height is fixed by an assumed volume for each oxide, which the added thickness mostly repeats.", "note": "This is one small glass. Its step scatters from glass to glass by 0.6 to 1.2 V, depending on the layer, so only the mean of many is a prediction. A state's shares are as the DFT code divides it among the atoms, and another division would give other shares.", "zero_of_the_shifts": "The blank only adds HfO₂ to HfO₂, which should shift nothing, yet its vacuum step lies 0.26 ± 0.05 V from that of the stack with no layer, for an unknown cause. So the zero of these shifts is unsure by about that much, and those from the blank were mostly more negative than the measured ones.", "threshold_shift_of_all_cells_V": {"mean": -0.268, "standard_error": 0.07, "cells": 128, "mean_from_the_stack_with_no_layer": -0.003}, "r2SCAN": {"vacuum_step_hafnia_less_silica_eV": -1.496, "slab_gap_eV": 3.429, "highest_filled_state_shares": {"O": 0.94, "Si": 0.04, "Hf": 0.0, "Ta": 0.0, "Ca": 0.02}, "lowest_empty_state_shares": {"O": 0.35, "Si": 0.02, "Hf": 0.04, "Ta": 0.59, "Ca": 0.01}, "threshold_shift_V": -0.199, "largest_force_left_eV_per_angstrom": 0.089, "dopants": {"Ca": {"effective_coordination_number": 4.61, "oxygen_bond_angstrom": 2.332, "share_of_its_oxygens_on_Si": 0.45, "share_of_its_oxygens_on_Hf": 0.09}, "Ta": {"effective_coordination_number": 4.63, "oxygen_bond_angstrom": 1.911, "share_of_its_oxygens_on_Si": 0.25, "share_of_its_oxygens_on_Hf": 0.5}}, "Si_O_Si_bridges": 44, "oxygens_on_one_Si": 8, "O_O_bonds": 0}, "structure_from_the_learned_potentials": {"cell_angstrom": [10.5, 10.5, 30.0], "elements": "O O O O O Si Si O O O O O O O Si O O Si O O O Si Si Si Si O O Si O O O Si O Si O O O O O O O Si O O O Si O Si O O Si Si O O Si O Si O O Si Si O O O Si O Si O O Si O Si O O O O Hf Hf O Hf Hf O O O O O O O O Hf O O Hf Hf O Hf O Hf Hf O O O Hf O Hf Hf O Hf O Hf O O O O Hf O Hf Hf O Hf O Hf O Hf O O O O O O O O O O O O O O O Hf Hf Hf O O O O O O O O Ta Ta O O Ta Ca O O O Ta Ta Ca O O O O Ta O O", "tags": "0001000011000001111000010111010011111001001001101011111011010011100111102112122122111112222121222111112112221121221212221112111222121122212121121111111111111111111111111", "positions_angstrom": [[8.595, 2.858, 5.443], [7.49, 2.323, 7.754], [4.572, 2.184, 8.038], [1.336, 6.613, 12.174], [8.938, 7.068, 8.695], [7.246, 3.088, 6.344], [4.482, 1.883, 6.449], [7.182, 4.684, 6.627], [8.242, 4.719, 13.719], [3.47, 0.438, 9.98], [0.291, 10.341, 8.108], [3.583, 8.041, 5.991], [9.866, 8.601, 6.402], [5.073, 6.066, 6.556], [10.054, 2.414, 6.046], [8.458, 8.968, 15.214], [0.167, 4.281, 11.601], [4.298, 1.772, 9.604], [3.347, 2.84, 10.359], [5.875, 2.416, 5.764], [7.478, 7.368, 6.593], [3.532, 6.531, 6.595], [8.811, 2.454, 8.676], [6.056, 8.748, 11.432], [6.568, 6.095, 7.13], [9.039, 3.741, 9.583], [2.351, 8.491, 10.579], [3.674, 4.095, 11.299], [2.935, 6.519, 8.116], [3.358, 5.31, 10.268], [10.207, 0.818, 5.708], [3.209, 9.513, 6.579], [5.211, 3.988, 11.793], [9.923, 9.428, 12.146], [1.032, 9.34, 12.622], [2.662, 4.318, 12.548], [8.941, 1.141, 9.575], [2.65, 5.409, 5.782], [6.499, 6.269, 8.751], [5.743, 1.73, 10.331], [4.184, 0.282, 6.204], [2.167, 3.931, 6.323], [0.748, 5.524, 9.502], [8.343, 9.506, 8.22], [10.048, 2.59, 7.656], [7.757, 6.701, 9.756], [4.925, 1.146, 12.892], [9.527, 10.202, 9.118], [8.665, 5.784, 10.75], [0.786, 3.398, 5.619], [1.208, 5.057, 12.574], [1.974, 8.101, 12.114], [9.959, 9.525, 10.501], [4.868, 8.79, 10.323], [9.953, 4.875, 10.277], [2.064, 4.099, 7.957], [3.457, 9.34, 9.758], [3.238, 8.075, 13.126], [1.741, 9.798, 5.984], [9.619, 4.103, 14.399], [8.673, 8.107, 7.426], [3.147, 9.31, 8.181], [9.256, 8.092, 12.573], [5.734, 8.237, 12.925], [8.514, 1.501, 13.492], [3.262, 2.797, 5.918], [2.335, 5.307, 9.028], [7.141, 7.762, 10.766], [6.762, 10.208, 11.557], [6.093, 1.163, 11.82], [9.28, 0.289, 12.799], [0.245, 10.005, 6.518], [3.937, 2.706, 24.49], [4.817, 0.934, 19.095], [6.149, 7.518, 15.503], [1.495, 2.706, 24.551], [5.994, 2.678, 19.214], [2.645, 4.455, 24.125], [9.145, 7.955, 22.536], [9.19, 0.842, 20.417], [0.056, 6.204, 23.026], [9.186, 9.71, 24.486], [3.949, 5.66, 15.093], [5.169, 6.15, 20.848], [7.827, 8.68, 18.021], [5.137, 9.707, 20.896], [5.88, 5.835, 13.492], [9.185, 2.709, 24.489], [6.744, 2.707, 24.543], [2.644, 0.955, 24.124], [6.425, 0.957, 22.725], [2.658, 4.291, 17.197], [7.891, 4.456, 24.118], [3.44, 4.422, 20.551], [1.495, 9.703, 24.549], [0.058, 2.707, 23.02], [9.147, 0.963, 22.533], [4.574, 4.358, 16.582], [3.344, 0.912, 20.452], [8.091, 6.434, 19.757], [2.845, 7.959, 18.729], [6.559, 0.25, 17.251], [2.644, 7.954, 24.126], [4.676, 4.4, 18.925], [1.309, 7.929, 20.32], [5.306, 6.207, 23.016], [6.42, 4.457, 22.726], [7.891, 7.956, 24.118], [7.392, 1.358, 19.717], [1.885, 8.028, 17.007], [3.897, 0.957, 22.539], [0.241, 8.081, 18.616], [6.744, 6.208, 24.542], [3.938, 9.709, 24.496], [8.976, 8.18, 19.628], [3.896, 7.961, 22.539], [4.148, 7.95, 20.388], [7.894, 0.957, 24.116], [1.173, 0.956, 22.735], [0.06, 9.704, 23.02], [2.607, 9.434, 20.776], [9.267, 4.657, 20.318], [4.984, 2.804, 20.95], [5.307, 2.707, 23.017], [0.823, 2.482, 16.738], [1.035, 6.315, 16.565], [7.888, 9.611, 20.486], [1.171, 4.458, 22.739], [1.497, 6.204, 24.557], [3.94, 6.207, 24.493], [10.385, 9.534, 20.831], [6.745, 9.708, 24.544], [7.401, 4.138, 19.564], [2.446, 2.754, 20.52], [9.142, 4.463, 22.534], [3.893, 4.461, 22.536], [9.186, 6.206, 24.498], [9.896, 2.729, 20.804], [1.173, 7.951, 22.737], [6.367, 9.991, 19.221], [5.306, 9.708, 23.02], [6.253, 5.933, 19.062], [2.599, 6.335, 20.63], [6.422, 7.958, 22.727], [5.616, 7.981, 19.0], [5.652, 10.018, 15.124], [3.98, 1.497, 15.619], [9.787, 0.593, 18.504], [9.619, 4.33, 15.988], [3.44, 8.226, 15.703], [5.797, 1.376, 15.718], [0.847, 0.814, 17.529], [10.38, 6.396, 20.872], [1.202, 9.846, 16.408], [4.545, 7.275, 14.426], [3.519, 10.385, 14.135], [5.803, 2.747, 17.19], [5.95, 5.62, 17.167], [2.11, 0.722, 18.812], [6.398, 4.13, 13.288], [7.022, 9.05, 16.217], [7.831, 7.179, 13.73], [9.662, 2.584, 13.861], [0.023, 4.58, 18.741], [0.504, 4.881, 14.015], [7.353, 2.191, 12.422], [0.767, 4.49, 17.059], [7.578, 1.363, 14.796], [5.655, 3.42, 14.806]]}, "structure_after_r2SCAN": {"cell_angstrom": [10.5, 10.5, 30.0], "elements": "O O O O O Si Si O O O O O O O Si O O Si O O O Si Si Si Si O O Si O O O Si O Si O O O O O O O Si O O O Si O Si O O Si Si O O Si O Si O O Si Si O O O Si O Si O O Si O Si O O O O Hf Hf O Hf Hf O O O O O O O O Hf O O Hf Hf O Hf O Hf Hf O O O Hf O Hf Hf O Hf O Hf O O O O Hf O Hf Hf O Hf O Hf O Hf O O O O O O O O O O O O O O O Hf Hf Hf O O O O O O O O Ta Ta O O Ta Ca O O O Ta Ta Ca O O O O Ta O O", "tags": "0001000011000001111000010111010011111001001001101011111011010011100111102112122122111112222121222111112112221121221212221112111222121122212121121111111111111111111111111", "positions_angstrom": [[8.595, 2.858, 5.443], [7.49, 2.323, 7.754], [4.572, 2.184, 8.038], [1.378, 6.638, 12.215], [8.938, 7.068, 8.695], [7.246, 3.088, 6.344], [4.482, 1.883, 6.449], [7.182, 4.684, 6.627], [8.275, 4.754, 13.691], [3.507, 0.446, 9.988], [0.291, 10.341, 8.108], [3.583, 8.041, 5.991], [9.866, 8.601, 6.402], [5.073, 6.066, 6.556], [10.054, 2.414, 6.046], [8.466, 9.089, 15.174], [0.155, 4.326, 11.628], [4.318, 1.787, 9.604], [3.363, 2.848, 10.369], [5.875, 2.416, 5.764], [7.478, 7.368, 6.593], [3.532, 6.531, 6.595], [8.811, 2.454, 8.676], [6.077, 8.782, 11.417], [6.568, 6.095, 7.13], [9.05, 3.738, 9.591], [2.357, 8.516, 10.578], [3.682, 4.113, 11.297], [2.935, 6.519, 8.116], [3.355, 5.324, 10.269], [10.207, 0.818, 5.708], [3.209, 9.513, 6.579], [5.222, 4.067, 11.777], [9.926, 9.451, 12.144], [1.034, 9.371, 12.613], [2.661, 4.308, 12.544], [8.94, 1.14, 9.572], [2.65, 5.409, 5.782], [6.499, 6.269, 8.751], [5.767, 1.782, 10.322], [4.184, 0.282, 6.204], [2.167, 3.931, 6.323], [0.75, 5.529, 9.512], [8.343, 9.506, 8.22], [10.048, 2.59, 7.656], [7.755, 6.712, 9.754], [4.966, 1.245, 12.89], [9.527, 10.202, 9.118], [8.652, 5.789, 10.747], [0.786, 3.398, 5.619], [1.224, 5.077, 12.591], [1.987, 8.137, 12.116], [9.958, 9.529, 10.501], [4.877, 8.792, 10.319], [9.949, 4.885, 10.284], [2.064, 4.099, 7.957], [3.47, 9.349, 9.753], [3.263, 8.172, 13.109], [1.741, 9.798, 5.984], [9.626, 4.133, 14.403], [8.673, 8.107, 7.426], [3.147, 9.31, 8.181], [9.274, 8.11, 12.576], [5.768, 8.293, 12.919], [8.522, 1.538, 13.484], [3.262, 2.797, 5.918], [2.335, 5.307, 9.028], [7.164, 7.804, 10.742], [6.76, 10.252, 11.539], [6.129, 1.221, 11.809], [9.289, 0.317, 12.797], [0.245, 10.005, 6.518], [3.885, 2.848, 24.442], [4.806, 1.077, 19.058], [6.164, 7.642, 15.514], [1.444, 2.847, 24.502], [5.978, 2.817, 19.173], [2.593, 4.597, 24.076], [9.093, 8.096, 22.488], [9.172, 0.989, 20.361], [0.004, 6.346, 22.978], [9.134, 9.852, 24.438], [3.965, 5.775, 15.063], [5.147, 6.282, 20.796], [7.823, 8.843, 17.971], [5.11, 9.842, 20.841], [5.92, 5.912, 13.506], [9.133, 2.851, 24.44], [6.692, 2.849, 24.495], [2.592, 1.096, 24.076], [6.373, 1.099, 22.677], [2.65, 4.475, 17.185], [7.839, 4.598, 24.069], [3.423, 4.558, 20.494], [1.443, 9.845, 24.501], [0.006, 2.848, 22.972], [9.096, 1.105, 22.484], [4.575, 4.491, 16.566], [3.324, 1.044, 20.397], [8.095, 6.569, 19.66], [2.831, 8.064, 18.685], [6.508, 0.379, 17.206], [2.592, 8.095, 24.078], [4.676, 4.542, 18.866], [1.296, 8.062, 20.288], [5.254, 6.349, 22.968], [6.369, 4.599, 22.678], [7.84, 8.098, 24.07], [7.384, 1.496, 19.648], [1.853, 8.162, 16.977], [3.845, 1.099, 22.49], [0.238, 8.245, 18.579], [6.693, 6.349, 24.493], [3.886, 9.851, 24.447], [8.969, 8.324, 19.589], [3.844, 8.103, 22.491], [4.135, 8.08, 20.331], [7.842, 1.099, 24.067], [1.121, 1.098, 22.686], [0.008, 9.846, 22.971], [2.588, 9.573, 20.722], [9.244, 4.801, 20.266], [4.964, 2.962, 20.901], [5.255, 2.848, 22.969], [0.852, 2.63, 16.688], [0.973, 6.469, 16.508], [7.871, 9.75, 20.43], [1.119, 4.599, 22.69], [1.445, 6.346, 24.508], [3.888, 6.349, 24.444], [10.357, 9.678, 20.791], [6.693, 9.849, 24.496], [7.386, 4.272, 19.537], [2.433, 2.89, 20.472], [9.09, 4.605, 22.485], [3.841, 4.603, 22.488], [9.134, 6.348, 24.449], [9.871, 2.872, 20.766], [1.121, 8.093, 22.689], [6.351, 10.134, 19.175], [5.254, 9.85, 22.972], [6.25, 6.065, 19.013], [2.58, 6.466, 20.601], [6.37, 8.1, 22.679], [5.608, 8.106, 18.947], [5.608, 10.126, 15.099], [3.93, 1.611, 15.565], [9.794, 0.76, 18.46], [9.582, 4.412, 15.984], [3.436, 8.337, 15.693], [5.746, 1.496, 15.668], [0.849, 0.956, 17.466], [10.341, 6.547, 20.826], [1.18, 9.972, 16.355], [4.565, 7.4, 14.432], [3.464, 10.514, 14.08], [5.762, 2.852, 17.147], [5.989, 5.719, 17.117], [2.114, 0.856, 18.745], [6.416, 4.212, 13.262], [7.029, 9.199, 16.176], [7.868, 7.235, 13.79], [9.678, 2.604, 13.885], [0.013, 4.721, 18.702], [0.541, 4.879, 14.043], [7.394, 2.228, 12.392], [0.758, 4.638, 17.018], [7.558, 1.418, 14.773], [5.645, 3.514, 14.77]]}, "run_times": ["melt and quench of 2 cells with the learned potential PET-MAD, 64 runs (169 atoms): 2,121 to 4,996 s each on 4 vCPUs (AMD EPYC, Intel Xeon).", "r²SCAN relaxation, 128 runs (169 atoms): 104 to 1,045 s each on 16 vCPUs (AMD EPYC, Intel Xeon).", "HSE06 single point, 4 runs (169 atoms): 406 to 755 s each on 16 vCPUs (AMD EPYC)."]}